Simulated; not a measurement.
{"formula": "Ag3CuF6", "space_group": "P2_1/c", "property": "altermagnetism and spin splitting", "method": {"name": "r²SCAN+U (U = 3 eV on Cu)", "program": "dft", "known_error": "Its classing of a given order agreed with a second analysis for all 137 antiferromagnets in our tests, and r²SCAN overstated the largest splitting by 40% in the one metal that we set against photoemission (Yang et al., arXiv:2405.12575)."}, "notes": ["A mean splitting is over a k-mesh with points where symmetry allows no splitting, which in our tests made it typically 5% too low, and can hide most of a small one.", "The remaining notes are on the crystal's structure and ground state.", "r²SCAN+U can choose the wrong magnetic order, or give one to a crystal that really has none.", "Where Cu is beyond divalent, the gap and the moments can be false: r²SCAN with a U gave both to LaCuO₃, whose films are paramagnetic metals (Wang et al., arXiv:2504.07369, 2025)."], "caution": "The crystal's structure or ground state is in some doubt; see the notes after the results.", "structure": {"cell": {"a": 5.77, "b": 5.932, "c": 9.708, "beta": 126.18}, "sites": [["Ag", "2a", 0, 0, 0], ["Ag", "4e", 0.2283, 0.0607, 0.7516], ["Cu", "2d", 0.5, 0, 0.5], ["F", "4e", 0.1241, 0.2006, 0.4447], ["F", "4e", 0.2914, 0.7295, 0.4427], ["F", "4e", 0.3703, 0.0412, 0.2646]], "relaxed_in": "r²SCAN+U (U = 3 eV on Cu)", "starting_structure": "a calculated one from the Open Quantum Materials Database"}, "values": {"is_altermagnet": true, "largest_spin_moment_within_a_sphere_μB": 0.79, "wave_type": "d", "mean_splitting_in_the_top_1_eV_of_filled_states_eV": 0.011, "mean_splitting_in_the_bottom_1_eV_of_empty_states_eV": 0.061, "largest_splitting_in_those_filled_states_eV": 0.116, "is_clearly_below_other_sorts_of_order": true, "best_other_order_less_best_altermagnet_meV_per_magnetic_atom": 4.7}, "ground_state": {"method": "r²SCAN+U", "program": "dft", "energy_above_hull_meV_per_atom": 11, "magnetic_order": "antiferromagnetic"}, "notes_on_the_results": {"notes": ["In the calculated order, spins are opposed in all of the Ag1–Cu pairs at 3.92 Å and in none at 4.14 Å. An element's sites are numbered as they come in the structure. The real crystal's pattern can be another.", "It is an altermagnet, of d-wave type. No translation or inversion takes one spin's atoms to the other's, but a twofold screw rotation does. So the two spins' bands are split, with a sign that changes across two surfaces through Γ. Of the orders that were searched, the best that isn't an altermagnet lies 4.8 meV per magnetic atom higher. That compares the best order of each sort on the structure and k-points of the search's rougher runs, and so leaves out what each gains by relaxing. An order that alternates from cell to cell is no altermagnet. For each of the 7 distinct ways to double the cell, the one that is most like this order was also run, with no atom moved from this order's own relaxed structure. The lowest of those, which alternates across the (1 0 −1) planes, lies 4.7 meV per magnetic atom higher. The energy that is given for the best other order counts the lowest of the doubled cells too.", "The splittings leave out spin–orbit coupling, and are between each band and the same band of the other spin at its k-point. The largest splitting found in the top 1 eV of the filled states is 0.12 eV, between −1.02 and −0.90 eV from the valence top, at a point near k = (0.33, 0.14, −0.13). Bands are paired in order of energy, which understates a splitting where they cross. Here k is in the reciprocal axes of the conventional cell.", "The remaining notes are on the crystal's structure and ground state.", "The crystal has moments on Ag, which has no U, and in our tests on such compounds the gap in r²SCAN+U was typically a third of HSE06's."]}, "run_times": {"this_property": ["r²SCAN+U single point, 8 runs (spin-polarised): from 25 s (20 atoms, 96 k-points) to 2.0 min (40 atoms, 48 k-points) on 16 vCPUs (AMD EPYC), summing to 8.9 min."]}}